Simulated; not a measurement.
{"series": "A molecule breaks one of a surface atom's bonds (the proton's relay: none; the surface: α-quartz SiO₂(0001) with 9.7 F per nm²; the site: 1; the bond: to *O (a back bond); the atom's end groups: F₂; the atom's bonds to the solid: 2)", "what_changes": "the etchant", "about": "These values are gathered from the members' own records, and the series may have further members that aren't given here. A pair of members is compared in the methods that have both. The methods disagree on it if two put it in opposite orders, each by more than any stated margin, and it's otherwise too close to tell if one is within that margin. Signs are counted likewise. A percentage is null where the mean size is within the margin. Agreement between methods doesn't show that they're right.", "quantities": [{"quantity": "the barrier from the lowest earlier minimum on the surface to the saddle, in eV", "methods_and_checks": ["Plane-wave PAW DFT on slabs in the DFT code, with no zero-point terms. A learned potential proposed the structures, r²SCAN+rVV10 converged them, and any other method is a single point on those. Where 17 saddles from the same search were set against experiments, mostly for small molecules on silicon and metals, r²SCAN+rVV10's energy from the gas was off by 0.38 eV on average (70% of their mean size), and too low in 16. Against seven measured activation energies of eliminations from silanes, halodisilanes and germanes in the gas, r²SCAN+rVV10 with zero-point terms was off by 0.18 eV on average (8%), and missed our mark on the changes between like reactions (0.28 eV off, or about 100% of their mean size). On those molecules ωB97M-V (7%) and CCSD(T) (5%) met our marks. The highest step of one atom's removal didn't predict the measured activation energies of eight whole etches of Si and SiO₂, and missed our mark. Three of those, all by halogens or their atoms, had a stage for which no path to a stable product was found, and the other five were off by 0.8 eV on average (about 80%). RPBE has no dispersion term, so can put a state that dispersion binds, as it does a large adsorbed molecule, far too high. The methods' agreement is therefore also counted without it. A value “on a cluster” is a hybrid's on the slab, corrected to the named method on a cluster that is cut from it, and so isn't independent of that hybrid's."], "members": [{"member": "ClF₃", "note": "Its own record lists a doubt.", "r²SCAN+rVV10": 1.32, "CCSD(T) on a cluster": 1.43, "HSE06-D3(BJ)": 1.62, "rev-vdW-DF2": 1.43, "RPBE": 2.19, "ωB97M-V": 1.42}, {"member": "Cl₂", "note": "Its own record lists a doubt.", "r²SCAN+rVV10": 2.69, "CCSD(T) on a cluster": 3.28, "HSE06-D3(BJ)": 2.97, "rev-vdW-DF2": 2.5, "RPBE": 2.75, "ωB97M-V": 3.28}], "agreement": {"margin": 0.03, "all methods but CCSD(T) on a cluster and RPBE": {"on_each_member's_sign": {"agree": 2, "disagree": 0}, "on_each_pair's_order": {"agree": 1, "disagree": 0}}, "all methods": {"on_each_member's_sign": {"agree": 2, "disagree": 0}, "on_each_pair's_order": {"agree": 1, "disagree": 0}}, "HSE06-D3(BJ) against r²SCAN+rVV10": {"on_each_member's_sign": {"agree": 2, "disagree": 0}, "on_each_pair's_order": {"agree": 1, "disagree": 0}, "mean_difference": 0.29, "mean_absolute_difference_as_percent_of_the_mean_size": 14.5, "mean_absolute_difference_in_changes_between_members_as_percent_of_their_mean_size": 1.5}, "rev-vdW-DF2 against r²SCAN+rVV10": {"on_each_member's_sign": {"agree": 2, "disagree": 0}, "on_each_pair's_order": {"agree": 1, "disagree": 0}, "mean_difference": -0.04, "mean_absolute_difference_as_percent_of_the_mean_size": 7.5, "mean_absolute_difference_in_changes_between_members_as_percent_of_their_mean_size": 21.9}, "ωB97M-V against r²SCAN+rVV10": {"on_each_member's_sign": {"agree": 2, "disagree": 0}, "on_each_pair's_order": {"agree": 1, "disagree": 0}, "mean_difference": 0.345, "mean_absolute_difference_as_percent_of_the_mean_size": 17.2, "mean_absolute_difference_in_changes_between_members_as_percent_of_their_mean_size": 35.8}, "CCSD(T) on a cluster against r²SCAN+rVV10": {"on_each_member's_sign": {"agree": 2, "disagree": 0}, "on_each_pair's_order": {"agree": 1, "disagree": 0}, "mean_difference": 0.35, "mean_absolute_difference_as_percent_of_the_mean_size": 17.5, "mean_absolute_difference_in_changes_between_members_as_percent_of_their_mean_size": 35.0}, "RPBE against r²SCAN+rVV10": {"on_each_member's_sign": {"agree": 2, "disagree": 0}, "on_each_pair's_order": {"agree": 1, "disagree": 0}, "mean_difference": 0.465, "mean_absolute_difference_as_percent_of_the_mean_size": 23.2, "mean_absolute_difference_in_changes_between_members_as_percent_of_their_mean_size": 59.1}}}, {"quantity": "the largest rise on the whole way from the reactants to the products, any desorption included, in eV", "methods_and_checks": ["Plane-wave PAW DFT on slabs in the DFT code, with no zero-point terms. A learned potential proposed the structures, r²SCAN+rVV10 converged them, and any other method is a single point on those. Where 17 saddles from the same search were set against experiments, mostly for small molecules on silicon and metals, r²SCAN+rVV10's energy from the gas was off by 0.38 eV on average (70% of their mean size), and too low in 16. Against seven measured activation energies of eliminations from silanes, halodisilanes and germanes in the gas, r²SCAN+rVV10 with zero-point terms was off by 0.18 eV on average (8%), and missed our mark on the changes between like reactions (0.28 eV off, or about 100% of their mean size). On those molecules ωB97M-V (7%) and CCSD(T) (5%) met our marks. The highest step of one atom's removal didn't predict the measured activation energies of eight whole etches of Si and SiO₂, and missed our mark. Three of those, all by halogens or their atoms, had a stage for which no path to a stable product was found, and the other five were off by 0.8 eV on average (about 80%). RPBE has no dispersion term, so can put a state that dispersion binds, as it does a large adsorbed molecule, far too high. The methods' agreement is therefore also counted without it. A value “on a cluster” is a hybrid's on the slab, corrected to the named method on a cluster that is cut from it, and so isn't independent of that hybrid's."], "members": [{"member": "ClF₃", "note": "Its own record lists a doubt.", "r²SCAN+rVV10": 1.32, "CCSD(T) on a cluster": 1.43, "HSE06-D3(BJ)": 1.62, "rev-vdW-DF2": 1.43, "RPBE": 2.35, "ωB97M-V": 1.42}, {"member": "Cl₂", "note": "Its own record lists a doubt.", "r²SCAN+rVV10": 2.69, "CCSD(T) on a cluster": 3.28, "HSE06-D3(BJ)": 2.97, "rev-vdW-DF2": 2.5, "RPBE": 2.89, "ωB97M-V": 3.28}], "agreement": {"margin": 0.03, "all methods but CCSD(T) on a cluster and RPBE": {"on_each_member's_sign": {"agree": 2, "disagree": 0}, "on_each_pair's_order": {"agree": 1, "disagree": 0}}, "all methods": {"on_each_member's_sign": {"agree": 2, "disagree": 0}, "on_each_pair's_order": {"agree": 1, "disagree": 0}}, "HSE06-D3(BJ) against r²SCAN+rVV10": {"on_each_member's_sign": {"agree": 2, "disagree": 0}, "on_each_pair's_order": {"agree": 1, "disagree": 0}, "mean_difference": 0.29, "mean_absolute_difference_as_percent_of_the_mean_size": 14.5, "mean_absolute_difference_in_changes_between_members_as_percent_of_their_mean_size": 1.5}, "rev-vdW-DF2 against r²SCAN+rVV10": {"on_each_member's_sign": {"agree": 2, "disagree": 0}, "on_each_pair's_order": {"agree": 1, "disagree": 0}, "mean_difference": -0.04, "mean_absolute_difference_as_percent_of_the_mean_size": 7.5, "mean_absolute_difference_in_changes_between_members_as_percent_of_their_mean_size": 21.9}, "ωB97M-V against r²SCAN+rVV10": {"on_each_member's_sign": {"agree": 2, "disagree": 0}, "on_each_pair's_order": {"agree": 1, "disagree": 0}, "mean_difference": 0.345, "mean_absolute_difference_as_percent_of_the_mean_size": 17.2, "mean_absolute_difference_in_changes_between_members_as_percent_of_their_mean_size": 35.8}, "CCSD(T) on a cluster against r²SCAN+rVV10": {"on_each_member's_sign": {"agree": 2, "disagree": 0}, "on_each_pair's_order": {"agree": 1, "disagree": 0}, "mean_difference": 0.35, "mean_absolute_difference_as_percent_of_the_mean_size": 17.5, "mean_absolute_difference_in_changes_between_members_as_percent_of_their_mean_size": 35.0}, "RPBE against r²SCAN+rVV10": {"on_each_member's_sign": {"agree": 2, "disagree": 0}, "on_each_pair's_order": {"agree": 1, "disagree": 0}, "mean_difference": 0.615, "mean_absolute_difference_as_percent_of_the_mean_size": 30.7, "mean_absolute_difference_in_changes_between_members_as_percent_of_their_mean_size": 60.6}}}, {"quantity": "the saddle's energy from the gas, in eV", "methods_and_checks": ["Plane-wave PAW DFT on slabs in the DFT code, with no zero-point terms. A learned potential proposed the structures, r²SCAN+rVV10 converged them, and any other method is a single point on those. Where 17 saddles from the same search were set against experiments, mostly for small molecules on silicon and metals, r²SCAN+rVV10's energy from the gas was off by 0.38 eV on average (70% of their mean size), and too low in 16. Against seven measured activation energies of eliminations from silanes, halodisilanes and germanes in the gas, r²SCAN+rVV10 with zero-point terms was off by 0.18 eV on average (8%), and missed our mark on the changes between like reactions (0.28 eV off, or about 100% of their mean size). On those molecules ωB97M-V (7%) and CCSD(T) (5%) met our marks. The highest step of one atom's removal didn't predict the measured activation energies of eight whole etches of Si and SiO₂, and missed our mark. Three of those, all by halogens or their atoms, had a stage for which no path to a stable product was found, and the other five were off by 0.8 eV on average (about 80%). RPBE has no dispersion term, so can put a state that dispersion binds, as it does a large adsorbed molecule, far too high. The methods' agreement is therefore also counted without it. A value “on a cluster” is a hybrid's on the slab, corrected to the named method on a cluster that is cut from it, and so isn't independent of that hybrid's."], "members": [{"member": "ClF₃", "note": "Its own record lists a doubt.", "r²SCAN+rVV10": 0.99, "CCSD(T) on a cluster": 1.16, "HSE06-D3(BJ)": 1.41, "rev-vdW-DF2": 1.21, "RPBE": 2.35, "ωB97M-V": 1.15}, {"member": "Cl₂", "note": "Its own record lists a doubt.", "r²SCAN+rVV10": 2.47, "CCSD(T) on a cluster": 3.09, "HSE06-D3(BJ)": 2.77, "rev-vdW-DF2": 2.34, "RPBE": 2.89, "ωB97M-V": 3.08}], "agreement": {"margin": 0.03, "all methods but CCSD(T) on a cluster and RPBE": {"on_each_member's_sign": {"agree": 2, "disagree": 0}, "on_each_pair's_order": {"agree": 1, "disagree": 0}}, "all methods": {"on_each_member's_sign": {"agree": 2, "disagree": 0}, "on_each_pair's_order": {"agree": 1, "disagree": 0}}, "HSE06-D3(BJ) against r²SCAN+rVV10": {"on_each_member's_sign": {"agree": 2, "disagree": 0}, "on_each_pair's_order": {"agree": 1, "disagree": 0}, "mean_difference": 0.36, "mean_absolute_difference_as_percent_of_the_mean_size": 20.8, "mean_absolute_difference_in_changes_between_members_as_percent_of_their_mean_size": 8.1}, "rev-vdW-DF2 against r²SCAN+rVV10": {"on_each_member's_sign": {"agree": 2, "disagree": 0}, "on_each_pair's_order": {"agree": 1, "disagree": 0}, "mean_difference": 0.045, "mean_absolute_difference_as_percent_of_the_mean_size": 10.1, "mean_absolute_difference_in_changes_between_members_as_percent_of_their_mean_size": 23.6}, "ωB97M-V against r²SCAN+rVV10": {"on_each_member's_sign": {"agree": 2, "disagree": 0}, "on_each_pair's_order": {"agree": 1, "disagree": 0}, "mean_difference": 0.385, "mean_absolute_difference_as_percent_of_the_mean_size": 22.3, "mean_absolute_difference_in_changes_between_members_as_percent_of_their_mean_size": 30.4}, "CCSD(T) on a cluster against r²SCAN+rVV10": {"on_each_member's_sign": {"agree": 2, "disagree": 0}, "on_each_pair's_order": {"agree": 1, "disagree": 0}, "mean_difference": 0.395, "mean_absolute_difference_as_percent_of_the_mean_size": 22.8, "mean_absolute_difference_in_changes_between_members_as_percent_of_their_mean_size": 30.4}, "RPBE against r²SCAN+rVV10": {"on_each_member's_sign": {"agree": 2, "disagree": 0}, "on_each_pair's_order": {"agree": 1, "disagree": 0}, "mean_difference": 0.89, "mean_absolute_difference_as_percent_of_the_mean_size": 51.4, "mean_absolute_difference_in_changes_between_members_as_percent_of_their_mean_size": 63.5}}}, {"quantity": "the adsorption energy, in eV", "methods_and_checks": ["Plane-wave PAW DFT on slabs in the DFT code, with no zero-point terms. A learned potential proposed the structures, r²SCAN+rVV10 converged them, and any other method is a single point on those. Where 17 saddles from the same search were set against experiments, mostly for small molecules on silicon and metals, r²SCAN+rVV10's energy from the gas was off by 0.38 eV on average (70% of their mean size), and too low in 16. Against seven measured activation energies of eliminations from silanes, halodisilanes and germanes in the gas, r²SCAN+rVV10 with zero-point terms was off by 0.18 eV on average (8%), and missed our mark on the changes between like reactions (0.28 eV off, or about 100% of their mean size). On those molecules ωB97M-V (7%) and CCSD(T) (5%) met our marks. The highest step of one atom's removal didn't predict the measured activation energies of eight whole etches of Si and SiO₂, and missed our mark. Three of those, all by halogens or their atoms, had a stage for which no path to a stable product was found, and the other five were off by 0.8 eV on average (about 80%). RPBE has no dispersion term, so can put a state that dispersion binds, as it does a large adsorbed molecule, far too high. The methods' agreement is therefore also counted without it. A value “on a cluster” is a hybrid's on the slab, corrected to the named method on a cluster that is cut from it, and so isn't independent of that hybrid's."], "members": [{"member": "ClF₃", "note": "Its own record lists a doubt.", "r²SCAN+rVV10": -0.32, "CCSD(T) on a cluster": -0.27, "HSE06-D3(BJ)": -0.21, "rev-vdW-DF2": -0.23, "RPBE": 0.16, "ωB97M-V": -0.27}, {"member": "Cl₂", "note": "Its own record lists a doubt.", "r²SCAN+rVV10": -0.22, "CCSD(T) on a cluster": -0.19, "HSE06-D3(BJ)": -0.19, "rev-vdW-DF2": -0.16, "RPBE": 0.14, "ωB97M-V": -0.2}], "agreement": {"margin": 0.03, "all methods but CCSD(T) on a cluster and RPBE": {"on_each_member's_sign": {"agree": 2, "disagree": 0}, "on_each_pair's_order": {"agree": 0, "disagree": 0, "too_close_to_tell": 1}}, "all methods": {"on_each_member's_sign": {"agree": 0, "disagree": 2}, "on_each_pair's_order": {"agree": 0, "disagree": 0, "too_close_to_tell": 1}}, "HSE06-D3(BJ) against r²SCAN+rVV10": {"on_each_member's_sign": {"agree": 2, "disagree": 0}, "on_each_pair's_order": {"agree": 0, "disagree": 0, "too_close_to_tell": 1}, "mean_difference": 0.07, "mean_absolute_difference_as_percent_of_the_mean_size": 25.9, "mean_absolute_difference_in_changes_between_members_as_percent_of_their_mean_size": 80.0}, "rev-vdW-DF2 against r²SCAN+rVV10": {"on_each_member's_sign": {"agree": 2, "disagree": 0}, "on_each_pair's_order": {"agree": 1, "disagree": 0}, "mean_difference": 0.075, "mean_absolute_difference_as_percent_of_the_mean_size": 27.8, "mean_absolute_difference_in_changes_between_members_as_percent_of_their_mean_size": 30.0}, "ωB97M-V against r²SCAN+rVV10": {"on_each_member's_sign": {"agree": 2, "disagree": 0}, "on_each_pair's_order": {"agree": 1, "disagree": 0}, "mean_difference": 0.035, "mean_absolute_difference_as_percent_of_the_mean_size": 13.0, "mean_absolute_difference_in_changes_between_members_as_percent_of_their_mean_size": 30.0}, "CCSD(T) on a cluster against r²SCAN+rVV10": {"on_each_member's_sign": {"agree": 2, "disagree": 0}, "on_each_pair's_order": {"agree": 1, "disagree": 0}, "mean_difference": 0.04, "mean_absolute_difference_as_percent_of_the_mean_size": 14.8, "mean_absolute_difference_in_changes_between_members_as_percent_of_their_mean_size": 20.0}, "RPBE against r²SCAN+rVV10": {"on_each_member's_sign": {"agree": 0, "disagree": 2}, "on_each_pair's_order": {"agree": 0, "disagree": 0, "too_close_to_tell": 1}, "mean_difference": 0.42, "mean_absolute_difference_as_percent_of_the_mean_size": 155.6, "mean_absolute_difference_in_changes_between_members_as_percent_of_their_mean_size": 120.0}}}, {"quantity": "the reaction energy, in eV", "methods_and_checks": ["Plane-wave PAW DFT on slabs in the DFT code, with no zero-point terms. A learned potential proposed the structures, r²SCAN+rVV10 converged them, and any other method is a single point on those. Where 17 saddles from the same search were set against experiments, mostly for small molecules on silicon and metals, r²SCAN+rVV10's energy from the gas was off by 0.38 eV on average (70% of their mean size), and too low in 16. Against seven measured activation energies of eliminations from silanes, halodisilanes and germanes in the gas, r²SCAN+rVV10 with zero-point terms was off by 0.18 eV on average (8%), and missed our mark on the changes between like reactions (0.28 eV off, or about 100% of their mean size). On those molecules ωB97M-V (7%) and CCSD(T) (5%) met our marks. The highest step of one atom's removal didn't predict the measured activation energies of eight whole etches of Si and SiO₂, and missed our mark. Three of those, all by halogens or their atoms, had a stage for which no path to a stable product was found, and the other five were off by 0.8 eV on average (about 80%). RPBE has no dispersion term, so can put a state that dispersion binds, as it does a large adsorbed molecule, far too high. The methods' agreement is therefore also counted without it. A value “on a cluster” is a hybrid's on the slab, corrected to the named method on a cluster that is cut from it, and so isn't independent of that hybrid's."], "members": [{"member": "ClF₃", "note": "Its own record lists a doubt. It's to the lowest product found, which is at another bond or site than the path. The path's own is +0.40 eV in r²SCAN+rVV10.", "r²SCAN+rVV10": 0.15, "CCSD(T) on a cluster": 0.19, "HSE06-D3(BJ)": 0.51, "rev-vdW-DF2": 0.49, "RPBE": 1.55, "ωB97M-V": 0.23}, {"member": "Cl₂", "note": "Its own record lists a doubt. It's to the lowest product found. The path's own is +1.80 eV in r²SCAN+rVV10. r²SCAN+rVV10 chose that product, and in RPBE the record's other one is lower.", "r²SCAN+rVV10": 1.72, "CCSD(T) on a cluster": 1.85, "HSE06-D3(BJ)": 1.89, "rev-vdW-DF2": 1.85, "RPBE": 2.71, "ωB97M-V": 1.75}], "agreement": {"margin": 0.03, "all methods but CCSD(T) on a cluster and RPBE": {"on_each_member's_sign": {"agree": 2, "disagree": 0}, "on_each_pair's_order": {"agree": 1, "disagree": 0}}, "all methods": {"on_each_member's_sign": {"agree": 2, "disagree": 0}, "on_each_pair's_order": {"agree": 1, "disagree": 0}}, "HSE06-D3(BJ) against r²SCAN+rVV10": {"on_each_member's_sign": {"agree": 2, "disagree": 0}, "on_each_pair's_order": {"agree": 1, "disagree": 0}, "mean_difference": 0.265, "mean_absolute_difference_as_percent_of_the_mean_size": 28.3, "mean_absolute_difference_in_changes_between_members_as_percent_of_their_mean_size": 12.1}, "rev-vdW-DF2 against r²SCAN+rVV10": {"on_each_member's_sign": {"agree": 2, "disagree": 0}, "on_each_pair's_order": {"agree": 1, "disagree": 0}, "mean_difference": 0.235, "mean_absolute_difference_as_percent_of_the_mean_size": 25.1, "mean_absolute_difference_in_changes_between_members_as_percent_of_their_mean_size": 13.4}, "ωB97M-V against r²SCAN+rVV10": {"on_each_member's_sign": {"agree": 2, "disagree": 0}, "on_each_pair's_order": {"agree": 1, "disagree": 0}, "mean_difference": 0.055, "mean_absolute_difference_as_percent_of_the_mean_size": 5.9, "mean_absolute_difference_in_changes_between_members_as_percent_of_their_mean_size": 3.2}, "CCSD(T) on a cluster against r²SCAN+rVV10": {"on_each_member's_sign": {"agree": 2, "disagree": 0}, "on_each_pair's_order": {"agree": 1, "disagree": 0}, "mean_difference": 0.085, "mean_absolute_difference_as_percent_of_the_mean_size": 9.1, "mean_absolute_difference_in_changes_between_members_as_percent_of_their_mean_size": 5.7}, "RPBE against r²SCAN+rVV10": {"on_each_member's_sign": {"agree": 2, "disagree": 0}, "on_each_pair's_order": {"agree": 1, "disagree": 0}, "mean_difference": 1.2, "mean_absolute_difference_as_percent_of_the_mean_size": 127.8, "mean_absolute_difference_in_changes_between_members_as_percent_of_their_mean_size": 26.1}}}]}